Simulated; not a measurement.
{"property": "adsorption energy", "adsorbate": "C4F6", "adsorbate_name": "hexafluorobutadiene", "adsorbate_formula": "C4F6", "surface": "bare Ru(0001)", "series": ["Adsorption of the fluorocarbons on bare Ru(0001), changing the carbon frame", "Adsorption of C4F6 on the close-packed faces of bare metals, changing the metal", "Adsorption of C4F6 on the metals, nitrides and oxides that meet in selective deposition, changing the surface", "Adsorption of C4F6 on Ru(0001), changing how the surface is ended"], "definition": "The energy of the slab with one adsorbate, less those of the relaxed clean slab and the free adsorbate, so that a negative one means binding. It has no zero-point, thermal or spin–orbit term.", "method": "Plane-wave PAW DFT, with a dipole correction and Gaussian smearing of 0.2 eV, extrapolated to none. r²SCAN+rVV10 relaxed the slabs at a cutoff of 570 eV with a shifted 2×2 mesh, and their energies are single points with a shifted 3×3 mesh. rev-vdW-DF2 and vdW-DF2 each relaxed the lowest structure and its references again, with no search of its own (so a looser form may be lower in it) and with the slab scaled to its own lattice, at 510 eV (570 for vdW-DF2). The free adsorbate is in a box, at Γ with 0.01 eV of smearing, relaxed from a conformer that the learned potential OrbMol chose. The DFT code's cutoffs are the middle of a smooth edge, and its single points have its search for lower electronic states. The slab's runs have no spin.", "slab": "The slab was cut from the bulk crystal, with 4 atomic layers. The lowest 2 are held at the bulk's places. Its cell has 64 Ru, and one adsorbate on one side, which is 0.99 per nm².", "search": "The learned potential PET-MAD with D3 and another learned potential proposed poses from 240 starts and 60 further moves. DFT took a few steps in 6 trials, and went on to relax 3. The search was for the whole molecule, and didn't look for its reactions, whose products may lie much lower. Starts were put in contact, so a barrier may lie between the gas and a structure here.", "known_errors": "Against 16 measured energies of NH₃ and small organic molecules on Cu, Ag, Au and Pt, r²SCAN+rVV10 failed our check. It missed them by 0.22 eV on average (31% of their mean), always binding too strongly, and changes between like cases by 0.22 eV (42%). The other methods' errors in the energies were 11% in rev-vdW-DF2, 34% in vdW-DF2 and 55% in RPBE (4 cases). None of those adsorbates had F. Against the RPA on its own structures, on Cu, Ru, Mo and TiN, r²SCAN+rVV10 bound molecules more strongly by 0.42 eV on average (44%, in 38 cases), and atoms and radicals by 0.45 eV (12%, in 17). rev-vdW-DF2 did so by 21% and 13%. In 70 random cases, two searches that were at least as thorough as this one differed by over 0.05 eV in five (by up to 1.2 eV, or about 50%), and in a sixth only one of them found a minimum with the molecule whole. So a lower structure is missed in a few per cent or more. In 25 cases, 1.3 to 2 times the area moved the energy by 0.02 eV on average (1%), and 0.19 at most. On ten metallic faces two more held layers moved CO's and O's energies by 0.06 eV on average (2%), and by 0.13 at most.", "adsorption_energy_eV": {"r²SCAN+rVV10": -3.1, "rev-vdW-DF2": -2.57, "vdW-DF2": -1.48}, "agreement": "The 3 functionals agree on the sign. They span 1.62 eV, or 52% of r²SCAN+rVV10's value.", "log10_of_the_desorption_rate_per_s": {"about": "Only an estimate, which takes the binding energy for the barrier. Its prefactor of 1e16 per second is assumed, and could be off by two or three powers of ten. Each 0.1 eV of error in the energy is about another, and r²SCAN+rVV10 mostly binds too strongly, so the true rate is probably higher, and may lie outside the range. A reaction may come first.", "150 °C": {"r²SCAN+rVV10": -21, "range_over_the_functionals": [-21, -2]}, "300 °C": {"r²SCAN+rVV10": -11, "range_over_the_functionals": [-11, 3]}}, "in_r²SCAN+rVV10": {"geometry": {"about": "A bond here is a distance within 0.4 Å of the sum of two covalent radii, or 0.3 Å with H.", "binding": "4 of its C are each bonded to 1 Ru of the surface; 2 of its F are each bonded to 1 Ru of the surface.", "bonds_to_the_surface": {"adsorbate C (which had bonds to 1 C and 2 F) to surface Ru": {"ang": [2.07, 2.1], "bond_index_ICOBI": [0.59, 0.63]}, "adsorbate C (which had bonds to 2 C and 1 F) to surface Ru": {"ang": [2.14, 2.15], "bond_index_ICOBI": [0.48, 0.54]}, "adsorbate F (which had bonds to 1 C) to surface Ru": {"ang": [2.24, 2.4], "bond_index_ICOBI": [0.14, 0.09]}}, "height_of_its_lowest_C_over_the_outermost_Ru_ang": 1.98, "its_most_changed_bonds_free_and_adsorbed_ang": {"C–F": [[1.308, 1.476], [1.349, 1.406], [1.309, 1.362], [1.312, 1.353]], "C–C": [[1.333, 1.501], [1.333, 1.442], [1.437, 1.471]]}, "largest_move_in_the_slab_but_for_H_ang": {"Ru": 0.16}, "shortest_distance_to_its_periodic_images_ang": 6.08}, "parts_of_the_energy_eV": {"straining_the_slab": 0.25, "straining_the_adsorbate": 4.86, "between_its_periodic_images_without_the_slab": -0.01, "joining_the_two_in_those_shapes": -8.2}, "rVV10's_term_within_the_whole_eV": -0.75, "bader_charges_e": {"net_on_the_adsorbate's_atoms": -1.05, "at_its_closest_bonds_before_and_after": {"adsorbate C (which had bonds to 1 C and 2 F)": [1.26, 1.11], "adsorbate C (which had bonds to 2 C and 1 F)": [0.71, 0.38], "adsorbate F (which had bonds to 1 C)": [-0.66, -0.62], "surface Ru": [-0.06, 0.09]}}, "dipole_of_the_free_adsorbate_debye": 1.0, "work_function_clean_and_covered_eV": [5.15, 5.63], "d_band_centre_of_the_clean_site_from_the_fermi_level_eV": {"Ru": -1.59}, "other_relaxed_structures": [{"binding": "4 of its C are each bonded to 1 Ru of the surface; 2 of its F are each bonded to 1 Ru of the surface.", "closest_bonds": ["adsorbate C (which had bonds to 1 C and 2 F) to surface Ru, 2.11 Å", "adsorbate C (which had bonds to 1 C and 2 F) to surface Ru, 2.11 Å"], "energy_from_the_same_zero_eV": -3.03}, {"binding": "4 of its C are each bonded to 1 Ru of the surface.", "closest_bonds": ["adsorbate C (which had bonds to 1 C and 2 F) to surface Ru, 2.06 Å", "adsorbate C (which had bonds to 1 C and 2 F) to surface Ru, 2.06 Å"], "energy_from_the_same_zero_eV": -2.75}], "structure": {"about": "In Å, from the slab's nearest atom, with z along the outward normal.", "cell_ang": [[10.788, 0.0, 0.0], [-5.394, 9.343, 0.0], [0.0, 0.0, 27.0]], "adsorbate": ["F 3.81 -1.84 2.00", "C 2.72 -0.87 1.84", "F 2.92 -0.06 2.91", "C 1.48 -1.72 1.91", "F 1.52 -2.67 2.91", "C 0.19 -1.01 1.88", "F -0.85 -1.91 2.16", "C -0.19 0.37 2.03", "F -1.43 0.59 2.54", "F 0.65 1.26 2.61"], "nearest_atoms_of_the_slab": ["Ru 0.00 0.00 0.00", "Ru 2.75 -0.07 -0.10", "Ru 1.37 -2.38 -0.13", "Ru 4.08 -2.38 -0.15", "Ru -1.35 -2.40 -0.14", "Ru 1.39 2.31 -0.14", "Ru -2.71 -0.04 -0.15", "Ru -1.35 2.31 -0.16", "Ru 5.44 -0.03 -0.16", "Ru 6.77 -2.38 -0.15", "Ru 0.02 -4.74 -0.15", "Ru 2.71 -4.73 -0.16"]}}, "as_the_other_functionals_relaxed_it": {"rev-vdW-DF2": {"lattice_longer_by_percent": 0.5, "binding": "4 of its C are each bonded to 1 Ru of the surface; 1 of its F is bonded to 1 Ru of the surface.", "bond_from_its_C_to_Ru_ang": 2.09}, "vdW-DF2": {"lattice_longer_by_percent": 3.6, "binding": "4 of its C are each bonded to 1 Ru of the surface; 1 of its F is bonded to 1 Ru of the surface.", "bond_from_its_C_to_Ru_ang": 2.13}}, "orbital_levels_from_the_vacuum_eV": {"about": "An empty level within 1.2 eV of the vacuum is left out.", "r²SCAN+rVV10": {"free_adsorbate": {"highest_filled": -6.39, "lowest_empty": -1.8}}}, "runs_below": "They are those on the slab with its adsorbate, and any that ran out of memory. The references' had like inputs, and are left out with their warnings. The first steps were stopped after six on purpose, which the DFT code can call a failure.", "run_times": ["relaxations with a learned potential, and not DFT (74 atoms): 35 s on one shared H100.", "search for poses with the learned potential PET-MAD-S 1.6.0 and D3 (74 atoms): 1,528 s on 16 vCPUs (AMD EPYC).", "r²SCAN+rVV10 first steps from several poses in the DFT code, 2 runs (74 atoms): 570 to 792 s each on 8 vCPUs (AMD EPYC).", "r²SCAN+rVV10 relaxation (74 atoms): 166 s on 8 vCPUs (AMD EPYC).", "r²SCAN+rVV10 single point, 3 runs (74 atoms): 387 to 1,643 s each on 8 vCPUs (AMD EPYC, Intel Xeon).", "rev-vdW-DF2 relaxation (74 atoms): 163 s on 8 vCPUs (AMD EPYC).", "rev-vdW-DF2 single point (74 atoms): 133 s on 8 vCPUs (AMD EPYC).", "vdW-DF2 relaxation (74 atoms): 324 s on 8 vCPUs (AMD EPYC).", "vdW-DF2 single point (74 atoms): 143 s on 8 vCPUs (Intel Xeon)."]}